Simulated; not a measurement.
{"formula": "Pd2CuAu4", "space_group": "C2/m", "property": "plasma frequency and Fermi velocity", "method": {"name": "r²SCAN", "program": "The DFT code and BoltzTraP2 26.3.1", "known_error": "In our tests on 28 metals, its plasma frequencies missed the measured ones by 13% in the median and were mostly too high, most of all in the magnets Fe and FeSn, at 1.7 and 2.6 times the measured."}, "notes": ["BoltzTraP2 interpolated the bands from 11908 irreducible k-points. The sums over the Fermi surface are at 300 K, without spin–orbit coupling. The plasma frequency is Drude's, unscreened. All electrons are taken to have one mean free path λ, which isn't calculated. Correlations that make electrons heavier are left out."], "values": {"plasma_frequency_eV": 6.33, "rms_fermi_velocity_1e5_m_per_s": 9.53, "resistivity_times_mean_free_path_1e-16_ohm_m2": 12.0, "lowest_plasma_frequency_eV": 5.6, "highest_plasma_frequency_eV": 6.69, "resistivity_times_mean_free_path_along_best_axis_1e-16_ohm_m2": 10.9, "resistivity_times_mean_free_path_along_worst_axis_1e-16_ohm_m2": 14.9}, "structure": {"cell": {"a": 8.838, "b": 4.012, "c": 6.373, "beta": 99.15}, "sites": [["Pd", "4i", 0.4293, 0, 0.2812], ["Cu", "2a", 0, 0, 0], ["Au", "4i", 0.14, 0, 0.4218], ["Au", "4i", 0.2883, 0, 0.863]], "relaxed_in": "r²SCAN", "starting_structure": "a calculated one from the Alexandria database"}, "ground_state": {"method": "r²SCAN", "program": "dft", "energy_above_hull_meV_per_atom": 12, "magnetic_order": "none"}, "notes_on_the_results": {"notes": ["The plasma frequency is 6.69 eV at 6° from a, 6.62 along b and 5.60 at 6° from the normal to the ab plane, with a root mean square of 6.33. On their own k-mesh, these sums have 0.27 states per eV and atom at the Fermi level.", "The resistivity times λ is 10.9 × 10⁻¹⁶ Ω m² at 8° from a, 11.0 along b and 14.9 at 8° from the normal to the ab plane, with a harmonic mean of 12.0."]}, "run_times": {"this_property": ["r²SCAN single point with band energies, 21 runs (7 atoms, 400 k-points): from 11 s (bands at 199 k-points) to 22 s (bands at 1,323 k-points) on 16 vCPUs (AMD EPYC), summing to 6.0 min.", "BoltzTraP2, band interpolation and Boltzmann transport, 3 runs (7 atoms, 4 bands): from 16 s (199 irreducible k-points) to 23 s (1,403 irreducible k-points) on 4 vCPUs (AMD EPYC), summing to 56 s.", "BoltzTraP2, band interpolation and Boltzmann transport, 2 runs (7 atoms, 4 bands): 72 s (4,095 irreducible k-points) and 9.6 min (11,908 irreducible k-points) on 32 vCPUs.", "Together these used 7.4 vCPU-hours."]}}